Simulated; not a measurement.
{"material": "amorphous SiO₂/largely crystalline HfO₂ with an oxide layer of 75% V and 25% Lu", "family": "dipole layers between amorphous silica and largely crystalline hafnia", "design": {"dopant": "Lu", "codopant": "V", "share": 75}, "added_cations_1e14_per_cm2": {"Lu": 1.81, "V": 5.44}, "method": "Learned potentials made this structure. NEP89 quenched the two films, and PET-MAD relaxed them, and then, with every mass set to 25 u, melted the middle of the stack at 5000 K, held it at 3200 K for 4.5 ps, cooled it to 1400 K in 9 ps and then to 100 K, and relaxed it. r²SCAN at 500 eV (PAW, Γ point, dipole correction) then relaxed it for up to 12 steps, towards 0.12 eV/Å. Atoms tagged 0 stayed where the potentials put them, and those tagged 2 moved as one body. The undoped stacks' and crystalline oxides' values were calculated beforehand in the DFT code, with the same PAW files. A threshold shift is the vacuum step of a blank, which is the same stack with a layer of HfO₂, less this stack's.", "check_against_measurements": "This method missed its check: for six elements, differences between mean shifts were 0.32 V off, where 0.25 was allowed and predicting no change gives 0.44. That supports a large change's direction, and not its size. The other quantities are unchecked. No measured shift was compared for Lu. No measured shift was compared for V.", "limits": "There is no silicon channel, gate metal or fixed charge, and the layer was put at the interface by hand. The potentials have no explicit long-range electrostatics. PET-MAD's energies favour large dipoles more than r²SCAN's do, so it probably exaggerates differences between layers. The slab's free faces can set its gap. The melt's height is fixed by an assumed volume for each oxide, which the added thickness mostly repeats.", "note": "This is one small glass. Its step scatters from glass to glass by 0.6 to 1.2 V, depending on the layer, so only the mean of many is a prediction. A state's shares are as the DFT code divides it among the atoms, and another division would give other shares.", "zero_of_the_shifts": "The blank only adds HfO₂ to HfO₂, which should shift nothing, yet its vacuum step lies 0.26 ± 0.05 V from that of the stack with no layer, for an unknown cause. So the zero of these shifts is unsure by about that much, and those from the blank were mostly more negative than the measured ones. This layer's mean shift is negative from the blank and positive from the stack with no layer, so the calculation doesn't show which way it moves a threshold.", "threshold_shift_of_all_cells_V": {"mean": -0.112, "standard_error": 0.066, "cells": 127, "mean_from_the_stack_with_no_layer": 0.15}, "r2SCAN": {"vacuum_step_hafnia_less_silica_eV": -2.244, "slab_gap_eV": 2.306, "highest_filled_state_shares": {"Si": 0.02, "O": 0.93, "Hf": 0.01, "V": 0.01, "Lu": 0.02}, "lowest_empty_state_shares": {"Si": 0.0, "O": 0.26, "Hf": 0.03, "V": 0.7, "Lu": 0.0}, "threshold_shift_V": 0.704, "largest_force_left_eV_per_angstrom": 0.1, "dopants": {"Lu": {"effective_coordination_number": 5.0, "oxygen_bond_angstrom": 2.198, "share_of_its_oxygens_on_Si": 0.36, "share_of_its_oxygens_on_Hf": 0.18}, "V": {"effective_coordination_number": 3.99, "oxygen_bond_angstrom": 1.723, "share_of_its_oxygens_on_Si": 0.13, "share_of_its_oxygens_on_Hf": 0.57}}, "Si_O_Si_bridges": 42, "oxygens_on_one_Si": 12, "O_O_bonds": 0}, "structure_from_the_learned_potentials": {"cell_angstrom": [10.5, 10.5, 30.0], "elements": "Si O Si O O O O Si Si Si O Si Si O O O O O Si O O O Si Si O O Si O O Si Si O Si O O O O O Si O O Si O O O O O Si Si O O O O Si Si O O O O O O Si Si O O O O Si O Si O O O Hf Hf O Hf Hf O Hf Hf O O O O O O O O O Hf Hf Hf O O O O O O O Hf Hf Hf Hf O O O O Hf O O O Hf O O Hf O O O O O Hf O O O O O Hf O O O O Hf O Hf Hf Hf Hf O O O O O Hf V O Lu V O O V O V O V O O O O O O O O O O V O O Lu O", "tags": "11111001000011011001110101010110000100111000010100101100000111001011101122211121121121111122211112121112121211111212221211212212111211111211122111111111111111111111111111", "positions_angstrom": [[6.174, 5.974, 9.563], [0.34, 8.261, 13.339], [1.336, 4.119, 10.459], [1.859, 0.765, 10.038], [6.078, 8.811, 11.961], [4.228, 0.771, 5.997], [3.615, 0.023, 8.351], [0.557, 6.791, 10.009], [8.544, 1.323, 6.113], [1.654, 8.799, 6.617], [7.317, 7.693, 6.094], [6.32, 3.353, 6.149], [7.479, 5.996, 12.507], [7.163, 2.676, 10.211], [10.498, 6.438, 8.538], [6.972, 6.049, 10.958], [10.256, 7.958, 10.776], [3.289, 8.769, 6.448], [4.272, 9.977, 6.966], [6.211, 6.422, 13.549], [7.391, 9.233, 16.97], [8.629, 7.097, 12.721], [1.027, 1.058, 5.828], [5.928, 2.977, 9.168], [3.034, 5.487, 8.014], [4.878, 2.078, 10.088], [7.544, 6.204, 6.736], [2.144, 7.135, 9.899], [8.376, 9.32, 7.977], [6.009, 2.106, 11.297], [8.23, 1.797, 16.384], [3.107, 3.1, 7.123], [0.102, 6.146, 6.958], [7.594, 2.522, 5.564], [7.888, 10.376, 5.697], [8.921, 2.084, 12.842], [9.104, 5.886, 6.43], [1.35, 9.315, 8.159], [0.502, 1.217, 10.782], [7.332, 10.357, 9.942], [0.404, 5.399, 10.86], [2.081, 4.222, 7.658], [1.308, 1.248, 7.434], [0.946, 4.78, 6.651], [2.177, 1.953, 5.05], [0.721, 2.807, 11.153], [8.712, 1.345, 7.757], [7.14, 9.92, 11.517], [7.343, 9.203, 6.697], [6.665, 4.953, 6.156], [6.517, 0.816, 12.138], [1.139, 9.95, 5.57], [5.75, 3.117, 12.502], [3.279, 6.009, 9.566], [8.544, 0.18, 8.881], [5.803, 9.532, 7.089], [6.145, 2.661, 7.627], [0.892, 7.412, 6.308], [7.179, 6.339, 8.315], [9.131, 3.105, 15.954], [1.226, 3.692, 8.902], [10.222, 1.384, 13.446], [2.012, 0.276, 8.545], [4.918, 3.121, 5.312], [2.881, 4.724, 10.558], [10.025, 1.533, 5.468], [9.809, 0.615, 9.846], [9.586, 8.274, 12.227], [5.558, 4.524, 9.228], [3.613, 2.255, 5.823], [4.729, 6.749, 9.715], [8.639, 9.575, 12.094], [2.031, 9.677, 23.101], [9.037, 8.005, 24.232], [0.298, 5.569, 22.623], [9.463, 10.001, 19.268], [8.973, 2.694, 22.117], [7.296, 6.189, 18.492], [9.047, 4.579, 23.129], [4.045, 4.231, 19.464], [5.617, 7.947, 20.584], [7.288, 6.76, 24.359], [1.924, 10.184, 19.538], [7.278, 1.376, 21.928], [5.535, 1.613, 23.806], [9.051, 2.424, 20.081], [7.212, 9.036, 20.801], [9.946, 0.274, 14.551], [0.419, 2.518, 18.438], [4.214, 3.03, 17.673], [3.778, 0.278, 23.638], [7.279, 0.277, 23.65], [5.535, 8.014, 24.225], [2.521, 0.148, 16.049], [3.895, 1.152, 21.847], [8.489, 4.554, 18.68], [4.131, 2.159, 14.916], [3.79, 9.2, 24.942], [9.207, 0.6, 16.981], [9.038, 1.609, 23.822], [0.355, 1.012, 19.658], [7.341, 2.886, 13.683], [3.782, 0.56, 19.772], [3.798, 5.572, 22.622], [5.69, 7.557, 18.601], [2.037, 1.613, 23.804], [5.313, 2.304, 19.996], [2.026, 7.106, 22.425], [5.478, 8.856, 16.997], [4.08, 6.073, 20.626], [8.695, 7.621, 18.639], [7.303, 1.485, 15.131], [2.064, 2.681, 22.028], [5.548, 4.586, 23.118], [4.253, 4.943, 15.444], [0.277, 0.275, 23.649], [5.528, 7.106, 22.419], [3.787, 6.758, 24.362], [3.482, 5.598, 17.795], [0.283, 9.195, 24.95], [1.774, 7.477, 18.873], [7.176, 3.019, 19.312], [7.277, 9.198, 24.95], [3.81, 3.718, 21.544], [2.047, 4.583, 23.12], [0.288, 6.754, 24.368], [7.264, 3.782, 21.452], [7.303, 5.57, 22.621], [0.313, 3.66, 21.5], [3.952, 9.16, 20.716], [2.11, 3.423, 16.221], [5.537, 9.678, 23.09], [0.361, 3.9, 15.432], [10.312, 5.971, 20.622], [10.33, 4.192, 19.387], [8.969, 8.082, 20.579], [5.577, 2.652, 22.105], [2.034, 8.009, 24.23], [2.371, 2.1, 20.071], [7.269, 6.434, 20.638], [0.308, 1.202, 21.766], [9.04, 7.102, 22.424], [9.031, 9.673, 23.104], [2.008, 8.365, 20.628], [3.716, 0.402, 14.908], [0.511, 5.228, 17.427], [4.728, 8.289, 13.482], [5.88, 5.781, 15.252], [2.982, 7.008, 12.987], [6.598, 4.29, 15.071], [1.553, 6.938, 13.861], [3.181, 10.057, 13.564], [1.913, 5.892, 18.239], [5.947, 4.653, 18.984], [8.991, 9.47, 17.618], [1.937, 4.734, 19.537], [5.124, 9.993, 15.236], [1.944, 7.578, 15.321], [4.654, 10.218, 18.201], [6.936, 6.298, 16.515], [0.796, 5.42, 14.185], [4.926, 7.504, 15.527], [0.496, 0.57, 12.248], [0.238, 8.83, 21.156], [10.214, 8.702, 16.8], [3.772, 3.409, 16.092], [8.094, 4.629, 12.997], [0.693, 2.527, 14.11], [0.854, 9.532, 15.239], [7.272, 2.099, 17.653]]}, "structure_after_r2SCAN": {"cell_angstrom": [10.5, 10.5, 30.0], "elements": "Si O Si O O O O Si Si Si O Si Si O O O O O Si O O O Si Si O O Si O O Si Si O Si O O O O O Si O O Si O O O O O Si Si O O O O Si Si O O O O O O Si Si O O O O Si O Si O O O Hf Hf O Hf Hf O Hf Hf O O O O O O O O O Hf Hf Hf O O O O O O O Hf Hf Hf Hf O O O O Hf O O O Hf O O Hf O O O O O Hf O O O O O Hf O O O O Hf O Hf Hf Hf Hf O O O O O Hf V O Lu V O O V O V O V O O O O O O O O O O V O O Lu O", "tags": "11111001000011011001110101010110000100111000010100101100000111001011101122211121121121111122211112121112121211111212221211212212111211111211122111111111111111111111111111", "positions_angstrom": [[6.158, 5.99, 9.55], [0.319, 8.281, 13.332], [1.338, 4.128, 10.46], [1.842, 0.748, 10.047], [6.051, 8.84, 11.983], [4.228, 0.771, 5.997], [3.615, 0.023, 8.351], [0.548, 6.794, 10.008], [8.544, 1.323, 6.113], [1.654, 8.799, 6.617], [7.317, 7.693, 6.094], [6.32, 3.353, 6.149], [7.438, 6.022, 12.503], [7.125, 2.674, 10.221], [10.498, 6.438, 8.538], [6.939, 6.088, 10.956], [10.225, 7.954, 10.773], [3.289, 8.769, 6.448], [4.272, 9.977, 6.966], [6.184, 6.463, 13.562], [7.346, 9.262, 17.024], [8.612, 7.099, 12.735], [1.027, 1.058, 5.828], [5.909, 2.986, 9.162], [3.034, 5.487, 8.014], [4.84, 2.089, 10.06], [7.544, 6.204, 6.736], [2.133, 7.148, 9.904], [8.376, 9.32, 7.977], [5.952, 2.106, 11.28], [8.153, 1.884, 16.411], [3.107, 3.1, 7.123], [0.102, 6.146, 6.958], [7.594, 2.522, 5.564], [7.888, 10.376, 5.697], [8.871, 2.081, 12.854], [9.104, 5.886, 6.43], [1.35, 9.315, 8.159], [0.494, 1.226, 10.79], [7.326, 10.352, 9.942], [0.402, 5.405, 10.864], [2.081, 4.222, 7.658], [1.308, 1.248, 7.434], [0.946, 4.78, 6.651], [2.177, 1.953, 5.05], [0.729, 2.813, 11.156], [8.712, 1.345, 7.757], [7.122, 9.933, 11.518], [7.343, 9.203, 6.697], [6.665, 4.953, 6.156], [6.49, 0.83, 12.131], [1.139, 9.95, 5.57], [5.669, 3.111, 12.487], [3.267, 6.023, 9.558], [8.544, 0.18, 8.881], [5.803, 9.532, 7.089], [6.145, 2.661, 7.627], [0.892, 7.412, 6.308], [7.179, 6.339, 8.315], [9.075, 3.175, 15.988], [1.233, 3.693, 8.908], [10.186, 1.417, 13.457], [2.012, 0.276, 8.545], [4.918, 3.121, 5.312], [2.879, 4.744, 10.559], [10.025, 1.533, 5.468], [9.79, 0.62, 9.867], [9.56, 8.276, 12.221], [5.554, 4.535, 9.232], [3.613, 2.255, 5.823], [4.716, 6.766, 9.686], [8.617, 9.582, 12.108], [1.977, 9.751, 23.138], [8.983, 8.079, 24.269], [0.244, 5.643, 22.66], [9.442, 10.047, 19.29], [8.921, 2.764, 22.157], [7.258, 6.253, 18.521], [8.993, 4.653, 23.166], [3.99, 4.292, 19.498], [5.57, 8.019, 20.614], [7.234, 6.834, 24.397], [1.874, 10.257, 19.61], [7.221, 1.451, 21.97], [5.481, 1.687, 23.843], [9.0, 2.474, 20.125], [7.167, 9.111, 20.839], [9.948, 0.333, 14.599], [0.374, 2.591, 18.487], [4.138, 3.089, 17.723], [3.724, 0.352, 23.676], [7.225, 0.351, 23.687], [5.481, 8.088, 24.262], [2.504, 0.2, 16.148], [3.838, 1.23, 21.891], [8.446, 4.623, 18.75], [4.088, 2.211, 14.963], [3.736, 9.274, 24.979], [9.096, 0.681, 17.033], [8.984, 1.683, 23.859], [0.288, 1.077, 19.701], [7.273, 2.896, 13.652], [3.724, 0.618, 19.817], [3.744, 5.646, 22.659], [5.66, 7.617, 18.634], [1.983, 1.687, 23.841], [5.257, 2.382, 20.042], [1.972, 7.181, 22.462], [5.431, 8.906, 17.042], [4.024, 6.154, 20.672], [8.661, 7.689, 18.663], [7.232, 1.553, 15.156], [2.014, 2.752, 22.066], [5.494, 4.66, 23.156], [4.246, 4.996, 15.505], [0.223, 0.349, 23.686], [5.474, 7.18, 22.456], [3.733, 6.832, 24.4], [3.436, 5.667, 17.83], [0.229, 9.269, 24.987], [1.736, 7.563, 18.911], [7.127, 3.095, 19.355], [7.223, 9.272, 24.987], [3.755, 3.797, 21.587], [1.993, 4.657, 23.157], [0.234, 6.829, 24.406], [7.214, 3.851, 21.498], [7.249, 5.644, 22.658], [0.262, 3.734, 21.536], [3.909, 9.235, 20.776], [2.056, 3.513, 16.214], [5.483, 9.752, 23.127], [0.302, 3.948, 15.428], [10.274, 6.057, 20.664], [10.298, 4.261, 19.42], [8.926, 8.153, 20.607], [5.521, 2.729, 22.147], [1.98, 8.083, 24.267], [2.32, 2.182, 20.116], [7.222, 6.508, 20.677], [0.245, 1.272, 21.81], [8.986, 7.176, 22.461], [8.977, 9.747, 23.141], [1.954, 8.439, 20.675], [3.678, 0.454, 14.984], [0.467, 5.299, 17.479], [4.7, 8.334, 13.521], [5.874, 5.819, 15.272], [2.966, 7.032, 13.021], [6.57, 4.327, 15.04], [1.527, 6.967, 13.88], [3.087, 10.076, 13.67], [1.87, 5.977, 18.275], [5.892, 4.731, 19.03], [8.956, 9.53, 17.632], [1.894, 4.838, 19.59], [5.097, 10.064, 15.288], [1.901, 7.601, 15.357], [4.604, 10.262, 18.257], [6.942, 6.302, 16.539], [0.74, 5.469, 14.183], [4.931, 7.551, 15.563], [0.47, 0.596, 12.269], [0.188, 8.904, 21.213], [10.187, 8.822, 16.771], [3.723, 3.47, 16.13], [8.029, 4.634, 12.972], [0.634, 2.591, 14.112], [0.894, 9.576, 15.197], [7.192, 2.22, 17.675]]}, "run_times": ["melt and quench of 2 cells with the learned potential PET-MAD, 64 runs (170 atoms): 2,165 to 5,495 s each on 4 vCPUs (AMD EPYC, Intel Xeon).", "r²SCAN relaxation, 128 runs (170 atoms): 115 to 897 s each on 16 vCPUs (AMD EPYC, Intel Xeon).", "HSE06 single point, 4 runs (170 atoms): 672 to 1,406 s each on 16 vCPUs (AMD EPYC, Intel Xeon)."]}